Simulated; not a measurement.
{"formula": "Y4RuZn", "space_group": "F-43m", "property": "relaxed structure and formation energy", "method": {"name": "r²SCAN", "program": "dft", "known_error": "On alloys and other crystals with few anions or none in our tests, it missed measured formation enthalpies by 0.05 eV per atom and volumes by 1.5% on average. Its competing phases and elements may have used any of our builds. Put on one zero, their energies agreed within 0.13 meV per atom in nine of ten, but about one magnetic run in fifty ended in another state."}, "notes": ["A learned potential took the relaxation's first steps, and DFT finished it. No distortion of lower symmetry was looked for, except any that an order of spins or orbitals brings, so the crystal may be unstable against one.", "The hull is built from a list of measured and predicted phases of these elements, in the same method. Most of those were relaxed by a learned potential and then loosely by DFT, which in a few left the potential's cell as it was.", "In our tests the cohesive energies of 22 transition metals missed by 0.4 eV per atom on average, and a compound carries its elements' errors in proportion.", "The states at the Fermi level are averaged over about 0.1 eV.", "A label such as Y1 counts that element's sites, in the structure's order.", "The formation energy is relative to hcp Y (ferromagnetic in r²SCAN, unlike the real metal; the moments lower that metal by about 40 meV per Y atom), hcp Ru and hcp Zn.", "Our list of phases has no other structure of this formula, so none was compared."], "structure": {"cell": {"a": 13.427}, "sites": [["Y", "16e", 0.1005, 0.1005, 0.1005], ["Y", "24f", 0.3112, 0, 0], ["Y", "24g", 0.5577, 0.25, 0.25], ["Ru", "16e", 0.8897, 0.8897, 0.8897], ["Zn", "16e", 0.3247, 0.3247, 0.3247]], "relaxed_in": "r²SCAN", "before_relaxation": {"source": "a guess, made by putting other elements into another crystal's structure, and relaxing or resizing it with learned potentials", "space_group": "F-43m", "cell": {"a": 13.431}, "sites": [["Y", "16e", 0.1002, 0.1002, 0.1002], ["Y", "24f", 0.3106, 0, 0], ["Y", "24g", 0.5598, 0.25, 0.25], ["Ru", "16e", 0.8895, 0.8895, 0.8895], ["Zn", "16e", 0.3269, 0.3269, 0.3269]]}}, "values": {"formation_energy_eV_per_atom": -0.283, "energy_above_hull_meV_per_atom": 41, "cohesive_energy_eV_per_atom": 4.32, "band_gap_eV": 0.0, "states_at_fermi_level_per_eV_per_atom": 0.8, "unenhanced_sommerfeld_coefficient_mJ_per_K2_per_mol_of_atoms": 1.89, "density_g_per_cm3": 5.73, "volume_Å3_per_atom": 25.22, "magnetic_order": "none", "dimensions_of_bonding": 3, "is_polar": false, "nearest_neighbours_Å": {"Y–Ru": 2.74, "Zn–Zn": 2.84, "Y–Zn": 3.33}, "neighbours": {"Y1": "3 Ru at 2.84 Å, 3 Zn at 3.33 Å and 6 Y (3 at 3.41 and 3 at 3.55 Å)", "Y2": "2 Zn at 3.33 Å, 10 Y (2 at 3.41, 4 at 3.54 and 4 at 3.58 Å) and 2 Ru at 3.42 Å", "Y3": "2 Ru at 2.74 Å (150° apart), 2 Zn at 3.44 Å and 10 Y (4 at 3.54, 2 at 3.55 and 4 at 3.65 Å)", "Ru": "9 Y (3 at 2.74, 3 at 2.84 and 3 at 3.42 Å)", "Zn": "3 Zn at 2.84 Å and 9 Y (6 at 3.33 and 3 at 3.44 Å) [icosahedron]"}, "lowest_mixture_of_other_formulas": [{"formula": "Y3Ru", "space_group": "Pnma", "share_of_atoms": 0.667, "formation_energy_eV_per_atom": -0.293, "structure_is_from": "the Materials Project"}, {"formula": "YZn", "space_group": "Pm-3m", "share_of_atoms": 0.333, "formation_energy_eV_per_atom": -0.385, "structure_is_from": "the Materials Project"}], "energy_above_that_mixture_meV_per_atom": 41}, "notes_on_the_results": {"notes": ["The relaxed crystal is itself among the listed phases, one built by analogy with a form of Y₄RuCd.", "No lower state came from starting with parallel or opposed spins. The first, coarse run had moments, which died in the relaxation."]}, "run_times": {"relaxation_and_ground_state": ["The learned potential PET-MAD, first guess at the structure, which DFT may not use (24 atoms): 10 s on 4 vCPUs (AMD EPYC).", "r²SCAN single point, 4 runs (24 atoms): from 24 s (5×5×5 k-mesh, light settings) to 43 s (16 k-points, spin-polarised) on 4 vCPUs (Intel Xeon), summing to 2.3 min.", "r²SCAN single point, 10 runs: from 19 s (24 atoms, 6×6×6 k-mesh) to 4.2 min (48 atoms, 54 k-points, spin-polarised, light settings) on 16 vCPUs (Intel Xeon), summing to 14 min.", "r²SCAN relaxation, 2 runs (24 atoms, 4×4×4 k-mesh, spin-polarised, 5 steps): 59 to 63 s each on 16 vCPUs (Intel Xeon).", "r²SCAN single point with band energies (24 atoms, 5×5×5 k-mesh, bands at 32 k-points): 41 s on 16 vCPUs (Intel Xeon).", "Together these used 4.6 vCPU-hours."]}}